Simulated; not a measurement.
{"series": "Capture at the (+1/0) level of Au on a cation's site, in several hosts", "what_changes": "the host", "about": "These values are gathered from the members' own records, and the series may have further members that aren't given here. A pair of members is compared in the methods that have both. The methods disagree on it if two put it in opposite orders, each by more than any stated margin, and it's otherwise too close to tell if one is within that margin. Signs are counted likewise. A percentage is null where the mean size is within the margin. Agreement between methods doesn't show that they're right.", "quantities": [{"quantity": "the level above the valence band, in eV", "methods_and_checks": ["DFT, in supercells of 120 to 224 sites, with the screened hybrid HSE06, r²SCAN with 1/ε∞ of exact exchange (DD-r²SCAN), the middle-range hybrid HISS and plain r²SCAN. Each has its own band edges and its own curves, along the line between the two charges' minima. A small v is a vacancy. HSE06's levels passed their lab check, missing 55 measured ones, mostly in Si, Ge and GaN, by 0.13 eV on average (10% of the gap), while HISS's and r²SCAN's failed it. HSE06's differences within a host missed by 0.14 eV, nearly their own mean size, its only three in oxides were about 0.4 eV too shallow, and no gate oxide or silicon nitride was checked."], "members": [{"member": "Au_Ga in zinc-blende GaAs", "note": "Its own record has further notes. It's outside the gap in HSE06, DD-r²SCAN and r²SCAN.", "HSE06": -0.04, "DD-r²SCAN": 0.0, "HISS": 0.03}, {"member": "Au_In in zinc-blende InP", "note": "Its own record has further notes. It's outside the gap in r²SCAN.", "HSE06": 0.05, "r²SCAN": -0.03}, {"member": "Au_Ga in zinc-blende GaP", "note": "Its own record has further notes. It's outside the gap in r²SCAN.", "HSE06": 0.07, "r²SCAN": -0.03}, {"member": "Au_Zn in zinc-blende ZnSe", "DD-r²SCAN": 0.28, "r²SCAN": 0.05}, {"member": "Au_Zn in wurtzite ZnO", "note": "Its own record has further notes.", "HSE06": 1.01, "DD-r²SCAN": 1.33, "HISS": 1.48, "r²SCAN": 0.05}, {"member": "Au_Sn in rutile SnO₂", "note": "Its own record has further notes.", "HSE06": 1.88, "DD-r²SCAN": 2.29, "r²SCAN": 1.16}, {"member": "Au_Ga in crystalline InGaZnO₄, with Ga and Zn ordered in rows", "HSE06": 0.69, "DD-r²SCAN": 1.23, "HISS": 1.09, "r²SCAN": 0.02}, {"member": "Au_Ga in wurtzite GaN", "HSE06": 0.83, "DD-r²SCAN": 1.08, "HISS": 1.11, "r²SCAN": 0.46}, {"member": "Au_Ti in tetragonal SrTiO₃", "note": "0 is never the stable charge. Its own record has further notes.", "HSE06": 1.94, "DD-r²SCAN": 2.12, "r²SCAN": 1.43}, {"member": "Au_Zn in zinc-blende ZnS", "HSE06": 0.23, "DD-r²SCAN": 0.45, "r²SCAN": 0.07}, {"member": "Au_Ti in rutile TiO₂", "note": "0 is never the stable charge. Its own record has further notes. ", "HSE06": 1.76, "DD-r²SCAN": 1.77, "HISS": 2.17, "r²SCAN": 1.15}, {"member": "Au_Ge in rutile GeO₂", "note": "Its own record has further notes.", "DD-r²SCAN": 2.45, "HISS": 2.49, "r²SCAN": 1.26}, {"member": "Au_Ga in β-Ga₂O₃", "note": "It lies on site 2 of Ga's 2 kinds (6 O at a mean 2.00 Å in the crystal).", "HSE06": 1.99, "DD-r²SCAN": 2.59, "HISS": 2.42, "r²SCAN": 1.38}, {"member": "Au_Zr in monoclinic ZrO₂", "note": "0 is never the stable charge. Its own record has further notes.", "HSE06": 1.71, "DD-r²SCAN": 1.82, "HISS": 2.17, "r²SCAN": 0.71}, {"member": "Au_Al in wurtzite AlN", "HSE06": 1.17, "HISS": 1.54, "r²SCAN": 0.77}, {"member": "Au_Hf in Hf₀.₅Zr₀.₅O₂ in hafnia's polar orthorhombic form, with Hf and Zr in alternate (001) planes", "HSE06": 1.34, "DD-r²SCAN": 1.58, "HISS": 1.77, "r²SCAN": 0.68}, {"member": "Au_Hf in monoclinic HfO₂", "note": "0 is never the stable charge. Its own record has further notes.", "HSE06": 1.69, "DD-r²SCAN": 2.01, "HISS": 2.12, "r²SCAN": 1.08}, {"member": "Au_Si in β-Si₃N₄", "note": "Its own record has further notes.", "DD-r²SCAN": 0.85, "HISS": 0.67, "r²SCAN": 0.01}, {"member": "Au_Mg in rock-salt MgO", "note": "Its own record has further notes.", "HSE06": 2.41, "DD-r²SCAN": 3.42, "HISS": 2.94, "r²SCAN": 1.82}, {"member": "Au_Si in α-quartz SiO₂", "note": "Its own record has further notes.", "HSE06": 0.81, "r²SCAN": 0.37}, {"member": "Au_Al in α-Al₂O₃", "HSE06": 2.49, "DD-r²SCAN": 3.23, "HISS": 2.94, "r²SCAN": 1.84}]}, {"quantity": "the mean of the two charges' relaxation energies, in eV", "methods_and_checks": ["DFT, in supercells of 120 to 224 sites, with the screened hybrid HSE06, r²SCAN with 1/ε∞ of exact exchange (DD-r²SCAN), the middle-range hybrid HISS and plain r²SCAN. Each has its own band edges and its own curves, along the line between the two charges' minima. A small v is a vacancy. These missed their lab check: 20 in HSE06, mostly in GaN, were too large by 0.17 eV on average (53% of their mean), as an offset and not a factor, though changes within a host were good to 28%."], "members": [{"member": "Au_Ga in zinc-blende GaAs", "note": "Its own record has further notes. r²SCAN's rests on an extended curve."}, {"member": "Au_In in zinc-blende InP", "note": "Its own record has further notes.", "HISS": 0.17}, {"member": "Au_Ga in zinc-blende GaP", "note": "Its own record has further notes.", "HISS": 0.18}, {"member": "Au_Zn in zinc-blende ZnSe", "note": "HSE06's, DD-r²SCAN's, HISS's and r²SCAN's rest on an extended curve.", "HSE06": 0.18, "HISS": 0.23}, {"member": "Au_Zn in wurtzite ZnO", "note": "Its own record has further notes. r²SCAN's rests on an extended curve.", "HSE06": 1.54, "DD-r²SCAN": 1.62, "HISS": 1.81, "r²SCAN": 1.13}, {"member": "Au_Sn in rutile SnO₂", "note": "Its own record has further notes.", "HSE06": 1.15, "DD-r²SCAN": 1.22, "HISS": 1.3, "r²SCAN": 0.99}, {"member": "Au_Ga in crystalline InGaZnO₄, with Ga and Zn ordered in rows", "note": "r²SCAN's rests on an extended curve.", "HSE06": 0.86, "DD-r²SCAN": 0.91, "HISS": 0.99}, {"member": "Au_Ga in wurtzite GaN", "DD-r²SCAN": 0.45}, {"member": "Au_Ti in tetragonal SrTiO₃", "note": "0 is never the stable charge. Its own record has further notes.", "HSE06": 1.36, "DD-r²SCAN": 1.36, "HISS": 1.52, "r²SCAN": 1.13}, {"member": "Au_Zn in zinc-blende ZnS", "note": "r²SCAN's rests on an extended curve.", "HSE06": 0.23}, {"member": "Au_Ti in rutile TiO₂", "note": "0 is never the stable charge. Its own record has further notes. ", "HSE06": 1.07, "DD-r²SCAN": 1.02, "HISS": 1.23, "r²SCAN": 0.85}, {"member": "Au_Ge in rutile GeO₂", "note": "Its own record has further notes.", "HSE06": 1.13, "DD-r²SCAN": 1.19, "HISS": 1.26, "r²SCAN": 0.99}, {"member": "Au_Ga in β-Ga₂O₃", "note": "It lies on site 2 of Ga's 2 kinds (6 O at a mean 2.00 Å in the crystal).", "HSE06": 1.16, "DD-r²SCAN": 1.22, "HISS": 1.28, "r²SCAN": 1.04}, {"member": "Au_Zr in monoclinic ZrO₂", "note": "0 is never the stable charge. Its own record has further notes. HSE06's, DD-r²SCAN's and HISS's rest on an extended curve. In r²SCAN the relaxation energy of Au_Zr(+1) is from a calculated point that the curves leave out, where the carrier has partly spread."}, {"member": "Au_Al in wurtzite AlN", "HSE06": 0.53, "HISS": 0.57, "r²SCAN": 0.5}, {"member": "Au_Hf in Hf₀.₅Zr₀.₅O₂ in hafnia's polar orthorhombic form, with Hf and Zr in alternate (001) planes", "DD-r²SCAN": 1.58, "HISS": 1.78, "r²SCAN": 1.2}, {"member": "Au_Hf in monoclinic HfO₂", "note": "0 is never the stable charge. Its own record has further notes.", "HSE06": 1.28, "DD-r²SCAN": 1.33, "HISS": 1.44, "r²SCAN": 1.09}, {"member": "Au_Si in β-Si₃N₄", "note": "Its own record has further notes. r²SCAN's rests on an extended curve."}, {"member": "Au_Mg in rock-salt MgO", "note": "Its own record has further notes.", "HSE06": 1.3, "HISS": 1.43, "r²SCAN": 1.21}, {"member": "Au_Si in α-quartz SiO₂", "note": "Its own record has further notes. r²SCAN's rests on an extended curve.", "HSE06": 0.86, "r²SCAN": 0.68}, {"member": "Au_Al in α-Al₂O₃", "HSE06": 1.4, "DD-r²SCAN": 1.51, "HISS": 1.54, "r²SCAN": 1.24}]}, {"quantity": "the classical barrier to capturing an electron, in eV, where the level is in the gap and the curves give one under 2.5", "methods_and_checks": ["DFT, in supercells of 120 to 224 sites, with the screened hybrid HSE06, r²SCAN with 1/ε∞ of exact exchange (DD-r²SCAN), the middle-range hybrid HISS and plain r²SCAN. Each has its own band edges and its own curves, along the line between the two charges' minima. A small v is a vacancy. These missed their lab check: half of 16 in HSE06 were 0.12 to 2.3 eV where the measured activation energy is under 0.09, so a high one doesn't show that the real capture is slow."], "members": [{"member": "Au_Ga in zinc-blende GaAs", "note": "Its own record has further notes."}, {"member": "Au_In in zinc-blende InP", "note": "Its own record has further notes. HSE06's and DD-r²SCAN's rest on an extended curve."}, {"member": "Au_Ga in zinc-blende GaP", "note": "Its own record has further notes. HSE06's is over 2.5."}, {"member": "Au_Zn in zinc-blende ZnSe", "note": "HSE06's is over 2.5."}, {"member": "Au_Zn in wurtzite ZnO", "note": "Its own record has further notes.", "HSE06": 0.06, "DD-r²SCAN": 0.0, "HISS": 0.0}, {"member": "Au_Sn in rutile SnO₂", "note": "Its own record has further notes. HSE06's, DD-r²SCAN's, HISS's and r²SCAN's rest on an extended curve.", "HSE06": 0.01, "DD-r²SCAN": 0.04, "HISS": 0.03, "r²SCAN": 0.04}, {"member": "Au_Ga in crystalline InGaZnO₄, with Ga and Zn ordered in rows"}, {"member": "Au_Ga in wurtzite GaN", "note": "HSE06's is over 2.5. r²SCAN's rests on an extended curve."}, {"member": "Au_Ti in tetragonal SrTiO₃", "note": "0 is never the stable charge. Its own record has further notes. HSE06's, DD-r²SCAN's, HISS's and r²SCAN's rest on an extended curve.", "HSE06": 0.0, "DD-r²SCAN": 0.01, "HISS": 0.0, "r²SCAN": 0.03}, {"member": "Au_Zn in zinc-blende ZnS", "note": "HSE06's is over 2.5."}, {"member": "Au_Ti in rutile TiO₂", "note": "0 is never the stable charge. Its own record has further notes. HSE06's, DD-r²SCAN's, HISS's and r²SCAN's rest on an extended curve.", "HSE06": 0.09, "r²SCAN": 0.02}, {"member": "Au_Ge in rutile GeO₂", "note": "Its own record has further notes. HSE06's, DD-r²SCAN's, HISS's and r²SCAN's rest on an extended curve.", "HSE06": 0.09, "r²SCAN": 0.01}, {"member": "Au_Ga in β-Ga₂O₃", "note": "It lies on site 2 of Ga's 2 kinds (6 O at a mean 2.00 Å in the crystal). DD-r²SCAN's and HISS's rest on an extended curve.", "r²SCAN": 0.06}, {"member": "Au_Zr in monoclinic ZrO₂", "note": "0 is never the stable charge. Its own record has further notes. HSE06's is 0.0 to 0.2, by where the extension begins. r²SCAN's rests on an extended curve.", "r²SCAN": 0.0}, {"member": "Au_Al in wurtzite AlN", "note": "HSE06's is over 2.5."}, {"member": "Au_Hf in Hf₀.₅Zr₀.₅O₂ in hafnia's polar orthorhombic form, with Hf and Zr in alternate (001) planes", "note": "HSE06's, DD-r²SCAN's, HISS's and r²SCAN's rest on an extended curve."}, {"member": "Au_Hf in monoclinic HfO₂", "note": "0 is never the stable charge. Its own record has further notes. HSE06's, DD-r²SCAN's, HISS's and r²SCAN's rest on an extended curve."}, {"member": "Au_Si in β-Si₃N₄", "note": "Its own record has further notes. HSE06's is over 1.4."}, {"member": "Au_Mg in rock-salt MgO", "note": "Its own record has further notes. HSE06's, HISS's and r²SCAN's rest on an extended curve."}, {"member": "Au_Si in α-quartz SiO₂", "note": "Its own record has further notes. HSE06's is over 2.5."}, {"member": "Au_Al in α-Al₂O₃", "note": "HSE06's is over 2.5."}]}, {"quantity": "the classical barrier to capturing a hole, in eV, where the level is in the gap and the curves give one under 2.5", "methods_and_checks": ["DFT, in supercells of 120 to 224 sites, with the screened hybrid HSE06, r²SCAN with 1/ε∞ of exact exchange (DD-r²SCAN), the middle-range hybrid HISS and plain r²SCAN. Each has its own band edges and its own curves, along the line between the two charges' minima. A small v is a vacancy. These missed their lab check: half of 16 in HSE06 were 0.12 to 2.3 eV where the measured activation energy is under 0.09, so a high one doesn't show that the real capture is slow."], "members": [{"member": "Au_Ga in zinc-blende GaAs", "note": "Its own record has further notes.", "HISS": 0.02}, {"member": "Au_In in zinc-blende InP", "note": "Its own record has further notes.", "HSE06": 0.02, "DD-r²SCAN": 0.0, "HISS": 0.0}, {"member": "Au_Ga in zinc-blende GaP", "note": "Its own record has further notes.", "HSE06": 0.01, "DD-r²SCAN": 0.0, "HISS": 0.0}, {"member": "Au_Zn in zinc-blende ZnSe", "note": "HSE06's, DD-r²SCAN's and HISS's rest on an extended curve.", "HSE06": 0.0, "DD-r²SCAN": 0.01, "HISS": 0.0, "r²SCAN": 0.01}, {"member": "Au_Zn in wurtzite ZnO", "note": "Its own record has further notes. r²SCAN's rests on an extended curve.", "HSE06": 0.01, "DD-r²SCAN": 0.01, "HISS": 0.0}, {"member": "Au_Sn in rutile SnO₂", "note": "Its own record has further notes.", "r²SCAN": 0.01}, {"member": "Au_Ga in crystalline InGaZnO₄, with Ga and Zn ordered in rows", "note": "DD-r²SCAN's rests on an extended curve.", "HSE06": 0.01, "DD-r²SCAN": 0.04, "HISS": 0.0}, {"member": "Au_Ga in wurtzite GaN", "note": "r²SCAN's rests on an extended curve.", "HSE06": 0.08, "r²SCAN": 0.0}, {"member": "Au_Ti in tetragonal SrTiO₃", "note": "0 is never the stable charge. Its own record has further notes.", "HSE06": 0.08, "r²SCAN": 0.02}, {"member": "Au_Zn in zinc-blende ZnS", "note": "HSE06's, DD-r²SCAN's and HISS's rest on an extended curve.", "HSE06": 0.0, "DD-r²SCAN": 0.04, "HISS": 0.01, "r²SCAN": 0.01}, {"member": "Au_Ti in rutile TiO₂", "note": "0 is never the stable charge. Its own record has further notes. ", "r²SCAN": 0.03}, {"member": "Au_Ge in rutile GeO₂", "note": "Its own record has further notes.", "r²SCAN": 0.02}, {"member": "Au_Ga in β-Ga₂O₃", "note": "It lies on site 2 of Ga's 2 kinds (6 O at a mean 2.00 Å in the crystal). HSE06's and r²SCAN's rest on an extended curve.", "r²SCAN": 0.05}, {"member": "Au_Zr in monoclinic ZrO₂", "note": "0 is never the stable charge. Its own record has further notes. r²SCAN's rests on an extended curve."}, {"member": "Au_Al in wurtzite AlN", "r²SCAN": 0.04}, {"member": "Au_Hf in Hf₀.₅Zr₀.₅O₂ in hafnia's polar orthorhombic form, with Hf and Zr in alternate (001) planes", "HSE06": 0.0, "DD-r²SCAN": 0.01, "HISS": 0.0, "r²SCAN": 0.04}, {"member": "Au_Hf in monoclinic HfO₂", "note": "0 is never the stable charge. Its own record has further notes.", "HSE06": 0.05, "r²SCAN": 0.0}, {"member": "Au_Si in β-Si₃N₄", "note": "Its own record has further notes.", "HSE06": 0.01, "DD-r²SCAN": 0.04, "HISS": 0.0, "r²SCAN": 0.09}, {"member": "Au_Mg in rock-salt MgO", "note": "Its own record has further notes."}, {"member": "Au_Si in α-quartz SiO₂", "note": "Its own record has further notes. r²SCAN's rests on an extended curve.", "HSE06": 0.0, "r²SCAN": 0.04}, {"member": "Au_Al in α-Al₂O₃", "note": "HSE06's, DD-r²SCAN's, HISS's and r²SCAN's rest on an extended curve."}]}]}